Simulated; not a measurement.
{"material": "amorphous Ta₉₃Si₇ oxide", "family": "amorphous high-κ oxides", "design": {"base": "Ta", "second": "Si", "second_percent": 7, "third": null, "third_percent": 0, "fourth": null, "fourth_percent": 0, "nitrogen": 0}, "nominal_atomic_percent": {"O": 71.14, "Si": 2.02, "Ta": 26.84}, "method": "One cell of this glass, which learned potentials quenched from the melt and DFT then relaxed. One cell's values scatter about the glass's. Springs kept the hot anions from pairing. So fast a quench leaves more disorder than a real glass has, and the composition may really crystallise or unmix. VASP then calculated the cells in r²SCAN+rVV10 at one k-point, without spin. A cell counts as relaxed if no force is over 0.15 eV/Å. A learned potential proposes how the ions follow a strain or a field, and directions in which it slides are pinned. That can leave one cell's modulus a fifth too high. The moduli are Voigt's averages, an upper bound. Neighbours are counted within 1.32 times the cation's usual distance to its three nearest anions, and their means are over the cations. The mean bond length averages each kind of bond's median. The formation energy is from the elements' crystals and molecules, whose runs had their own cutoff and k-meshes, with no correction. The electrons' responses are plain r²SCAN's. The spectrum is of independent electrons on a finer mesh, with the empty bands raised by HSE06's shift. Tauc's line is fitted where α is 30,000 to 200,000 per cm, and no gap is given where it ends well below the cells' lowest transitions. The index is at 633 nm, from ε∞ in a finite field, with that spectrum's dispersion.", "check_against_measurements": {"summary": "Against measurements on dense films and bulk glasses of oxides and oxynitrides, this method's mean error, and its root-mean-square error in a change, were: density 1% low and 5% (45 cases); Young's modulus 18% low and 21% (29 cases); index 1% high and 3% (34 cases); dielectric constant κ 3% low and 37% (76 cases); Tauc gap 13% low and 23% (31 cases, and 1 with no value). Over amorphous materials of all sorts, they were 1% high and 2% for 50 bond lengths, and 1% high and 13% for 53 coordination numbers. No formation energy or thermal conductivity was compared.", "properties": {"density": {"bar": "met", "least_change_taken_as_resolved": "12%"}, "Young's modulus": {"bar": "missed, with an error in a change of 21% (23% among films), against a bar of 11% and 64% for predicting no change", "least_change_taken_as_resolved": "26%"}, "refractive index": {"bar": "missed, with an error in a change of 4.1% among films, against a bar of 3.5% and 19% for predicting no change", "least_change_taken_as_resolved": "7%"}, "dielectric constant κ": {"bar": "missed, with an error in a change of 37% (45% among films), against a bar of 15% and 90% for predicting no change", "least_change_taken_as_resolved": "57%"}, "Tauc gap": {"bar": "missed, with an error in a change of 23%, against a bar of 9% and 39% for predicting no change", "least_change_taken_as_resolved": "26%"}, "mean bond length": {"bar": "missed, with an error in a change of 2.7% among films, against a bar of 2% and 22% for predicting no change", "least_change_taken_as_resolved": "4%"}, "mean coordination number": {"bar": "missed, with an error in a change of 13% (15% among films), against a bar of 10% and 69% for predicting no change", "least_change_taken_as_resolved": "17%"}}}, "atoms_in_the_cell": {"O": 69, "Si": 2, "Ta": 26}, "density_g_per_cm3": 7.06, "youngs_modulus_gpa": 87.571, "mean_coordination": 5.5, "mean_bond_length_angstrom": 1.93, "formation_energy_ev_per_atom": -3.023, "static_dielectric_constant": 16.769, "refractive_index": 2.052, "tauc_gap_ev": 4.847, "bulk_modulus_gpa": 52.841, "shear_modulus_gpa": 35.779, "electronic_dielectric_constant": 4.044, "hse06_gap_between_levels_at_gamma_ev": 4.792, "failures": [], "structure_from_the_learned_potential": {"cubic_cell_side_angstrom": 11.209, "positions_angstrom": {"O": [[5.853, 4.546, 11.124], [8.116, 4.349, 9.256], [6.29, 6.354, 9.116], [8.325, 6.9, 5.433], [2.381, 6.306, 6.566], [7.762, 1.477, 9.193], [10.332, 7.158, 0.921], [7.965, 4.222, 4.592], [8.051, 8.489, 2.194], [1.686, 11.152, 4.455], [4.028, 0.112, 9.542], [1.766, 6.477, 9.29], [2.067, 0.113, 0.314], [0.74, 4.966, 2.034], [1.953, 0.983, 7.935], [5.795, 9.423, 6.449], [3.452, 8.006, 5.027], [9.372, 4.808, 6.891], [6.416, 10.291, 9.071], [9.595, 8.883, 6.645], [5.503, 5.575, 5.002], [5.92, 9.374, 0.115], [4.741, 8.439, 8.892], [3.976, 4.897, 9.239], [3.186, 3.556, 7.168], [0.678, 4.487, 8.081], [3.476, 5.82, 3.306], [10.201, 2.71, 8.718], [5.95, 3.796, 7.346], [4.243, 2.412, 0.955], [7.547, 8.219, 7.855], [10.569, 3.788, 4.688], [3.02, 9.89, 7.201], [6.348, 8.159, 4.349], [0.35, 0.373, 9.856], [1.612, 2.471, 3.889], [5.228, 2.845, 4.971], [5.284, 0.902, 7.525], [3.187, 5.052, 0.778], [8.326, 8.366, 10.15], [5.276, 2.715, 9.597], [1.365, 7.383, 3.39], [3.825, 1.038, 3.121], [3.218, 1.268, 5.709], [0.283, 1.213, 2.012], [8.174, 10.247, 5.22], [10.07, 0.863, 4.331], [9.54, 10.184, 0.83], [10.735, 5.122, 10.709], [10.116, 6.654, 8.78], [5.997, 10.692, 2.522], [1.695, 7.275, 0.543], [9.742, 1.287, 0.044], [11.147, 6.48, 5.499], [2.432, 2.737, 10.181], [6.205, 0.88, 0.285], [9.921, 3.307, 2.149], [9.652, 5.895, 3.123], [6.154, 5.351, 2.452], [0.522, 9.571, 1.618], [6.421, 2.571, 2.732], [0.899, 9.177, 5.837], [8.212, 5.141, 0.839], [10.273, 9.157, 3.798], [9.363, 10.517, 8.765], [4.707, 7.972, 2.367], [11.082, 0.08, 6.626], [6.405, 7.074, 0.423], [11.099, 8.698, 9.749]], "Si": [[6.662, 5.562, 0.924], [2.628, 1.239, 4.151]], "Ta": [[4.734, 7.088, 4.088], [2.396, 5.158, 8.011], [4.792, 9.995, 7.872], [9.986, 4.65, 8.594], [9.59, 5.485, 5.03], [5.368, 1.264, 2.008], [0.112, 11.189, 0.685], [4.644, 2.509, 6.697], [6.062, 0.906, 9.655], [1.749, 11.056, 6.421], [9.666, 1.099, 9.465], [10.076, 10.307, 5.261], [1.516, 7.522, 5.252], [0.346, 6.983, 10.393], [6.26, 8.943, 1.879], [9.446, 8.65, 8.62], [3.9, 3.775, 10.907], [7.521, 8.565, 5.912], [10.916, 2.346, 3.531], [9.991, 8.765, 1.922], [6.46, 8.179, 9.845], [2.299, 0.898, 9.827], [10.008, 5.047, 1.443], [6.285, 4.511, 9.069], [6.293, 4.157, 3.998], [2.104, 6.169, 2.02]]}}, "structure_relaxed_by_dft": {"cubic_cell_side_angstrom": 11.132, "positions_angstrom": {"O": [[5.867, 4.411, 11.045], [8.124, 4.291, 9.24], [6.29, 6.27, 9.066], [8.22, 6.873, 5.316], [2.419, 6.295, 6.468], [7.697, 1.474, 9.043], [10.275, 7.095, 0.857], [7.926, 4.19, 4.583], [7.97, 8.307, 2.126], [1.618, 11.101, 4.422], [4.01, 0.077, 9.509], [1.816, 6.511, 9.192], [2.04, 0.132, 0.347], [0.807, 4.984, 1.967], [2.021, 1.038, 7.89], [5.684, 9.253, 6.379], [3.408, 8.09, 5.009], [9.305, 4.841, 6.854], [6.362, 10.147, 9.018], [9.492, 8.814, 6.581], [5.516, 5.602, 5.055], [5.81, 9.277, 0.178], [4.669, 8.317, 8.849], [3.994, 4.873, 9.185], [3.188, 3.547, 7.115], [0.72, 4.495, 8.006], [3.393, 5.725, 3.466], [10.168, 2.684, 8.54], [5.981, 3.727, 7.266], [4.235, 2.33, 0.913], [7.484, 8.128, 7.789], [10.531, 3.801, 4.661], [2.92, 9.79, 7.208], [6.271, 8.169, 4.168], [0.366, 0.368, 9.75], [1.642, 2.496, 3.802], [5.132, 2.831, 4.945], [5.253, 0.794, 7.451], [3.31, 5.048, 0.845], [8.248, 8.29, 10.108], [5.18, 2.646, 9.461], [1.342, 7.397, 3.345], [3.822, 0.984, 3.098], [3.184, 1.25, 5.667], [0.226, 1.14, 2.023], [8.08, 10.233, 5.224], [9.955, 0.914, 4.336], [9.398, 10.145, 0.905], [10.709, 5.082, 10.581], [10.088, 6.645, 8.718], [5.985, 10.572, 2.532], [1.755, 7.268, 0.534], [9.647, 1.277, 11.1], [11.062, 6.487, 5.48], [2.36, 2.773, 10.144], [6.239, 0.853, 0.278], [9.897, 3.303, 2.112], [9.643, 5.906, 3.084], [6.08, 5.288, 2.454], [0.497, 9.44, 1.509], [6.398, 2.551, 2.743], [0.813, 9.174, 5.812], [8.175, 5.116, 0.838], [10.164, 9.146, 3.768], [9.265, 10.426, 8.686], [4.524, 7.811, 2.331], [10.976, 0.156, 6.642], [6.29, 6.973, 0.441], [11.023, 8.696, 9.701]], "Si": [[6.613, 5.47, 0.931], [2.61, 1.231, 4.101]], "Ta": [[4.648, 7.055, 4.118], [2.43, 5.174, 7.939], [4.713, 9.871, 7.823], [9.961, 4.609, 8.548], [9.525, 5.464, 4.991], [5.383, 1.221, 2.006], [0.056, 11.093, 0.645], [4.617, 2.459, 6.69], [6.025, 0.852, 9.577], [1.72, 11.022, 6.4], [9.603, 1.08, 9.304], [9.996, 10.294, 5.247], [1.496, 7.532, 5.207], [0.394, 6.991, 10.319], [6.16, 8.784, 1.957], [9.351, 8.543, 8.553], [3.883, 3.736, 10.835], [7.453, 8.521, 5.857], [10.858, 2.352, 3.503], [9.89, 8.677, 1.921], [6.376, 8.101, 9.841], [2.296, 0.913, 9.796], [9.986, 5.048, 1.397], [6.288, 4.434, 9.004], [6.232, 4.146, 4.026], [2.183, 6.174, 2.019]]}}, "run_times": ["melt and quench on the learned potential PET-MAD-S 1.6 (with VASP's single points, to correct its pressure), 6 runs (97 atoms): 3,258 to 5,723 s each on 4 vCPUs (AMD EPYC, Intel Xeon).", "r²SCAN+rVV10 relaxation in VASP, 6 runs (97 atoms): 533 to 844 s each on 16 vCPUs (AMD EPYC).", "r²SCAN response to a field in VASP, 4 runs (97 atoms): 1,074 to 2,638 s each on 16 vCPUs (AMD EPYC, Intel Xeon).", "r²SCAN+rVV10 force constants in VASP, 4 runs (97 atoms): 591 to 1,080 s each on 16 vCPUs (AMD EPYC).", "r²SCAN+rVV10 elastic constants in VASP, 6 runs (97 atoms): 896 to 3,107 s each on 16 vCPUs (AMD EPYC, Intel Xeon).", "HSE06 levels in VASP, 4 runs (97 atoms): 245 to 403 s each on 16 vCPUs (AMD EPYC).", "r²SCAN optical spectrum in VASP, 4 runs (97 atoms): 467 to 883 s each on 16 vCPUs (AMD EPYC, Intel Xeon)."]}